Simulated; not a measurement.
{"material": "amorphous Nd₀.₇Ti₀.₃O₁.₆₅ on GaN", "family": "amorphous insulators on GaN and silicon carbide", "design": {"channel": "GaN", "host": "Nd", "guest": "Ti", "share": 0.3, "nitrogen": 0}, "what": "one cell of amorphous Nd₀.₇Ti₀.₃O₁.₆₅", "formula": "Nd26Ti11O61", "method": "Quenched from the melt with the learned potential PET-MAD, which also gave the vibrations, and relaxed with its cell in r²SCAN (our DFT code). The gap with vibrations is from one snapshot, so its difference from the gap at rest is noisy. A gap is at Γ. It passes over one filled level for every 20 anions, and up to as many empty ones that are spread over fewer than ten atoms. The optical permittivity is from r²SCAN in VASP.", "check_against_measurements": {"summary": "Barriers for holes were compared with 18 photoemission values from three groups, mostly of simple oxides on GaN. A change of insulator within one group's values was 0.63 eV off, against 1.03 eV for predicting no change, but among the metal oxides alone it was hardly better than predicting no change. Barriers for electrons failed the same check (1.6 eV off, no better than no change), and oxynitrides, the interface's own dipole and the other properties are unchecked.", "properties": {"barrier for holes": {"bar": "missed, with an error in a change of 0.63 eV, where 0.5 was allowed and predicting no change gives 1.03", "least_change_taken_as_resolved": "0.65 eV"}}, "failed": {"barrier for electrons": "an error in a change of 1.63 eV, against a bar of 0.50 and 1.60 for predicting no change"}}, "known_limit": "Against 12 measured cases on GaN and SiC, ten of this method's conduction edges were within about 0.8 eV, as often high as low. MgO's was about 3 eV too low, and that of an oxide of Al and Ti 1.5 eV too high. So a change in the barrier for electrons between insulators was no better than predicting none. Where our DFT code holds a lanthanide's 4f shell in the core, it uses pslibrary's PAW files with an added f projector. That projector was set by agreement with VASP, so a repeat in VASP isn't wholly independent.", "caveats": ["The learned potential treated Nd as La. DFT has Nd with its 4f shell in the core, so the edges leave out any 4f levels.", "By our own rule, a cell is partly crystallised if its cations' strongest Bragg peak is over half a perfect crystal's. Glassy ones have 0.15 to 0.4 of it, and some lie between.", "The hybrid's gaps of these glasses can miss those of real films by about 2 eV either way. Silica's is 9.9 eV against a measured 8.9 (Afanas'ev and Stesmans, 2000), and MgO's barriers on GaN are 2.3 eV for holes and 0.1 for electrons, against a measured 1.2 and 2.8 (Supardan and colleagues, 2019)."], "quench_ps": 13.8, "partly_crystallised": false, "density_g_cm3": 6.039, "optical_permittivity_zz": 4.352, "gap_ev": {"r2scan": 3.818, "hse06": 5.012, "dielectric_dependent_pbe0": 5.583, "dielectric_dependent_pbe0_with_vibrations": 5.3}, "cations": {"Nd": {"anions_around": 7.231, "median_bond_angstrom": 2.435}, "Ti": {"anions_around": 5.0, "median_bond_angstrom": 1.891}}, "largest_force_left_ev_angstrom": 0.282, "structure_from_learned_potential": {"lattice_angstrom": [[11.685, 0.0, 0.0], [0.0, 11.685, 0.0], [0.0, 0.0, 11.685]], "sites_fractional": [["O", 0.9665, 0.8358, 0.7372], ["O", 0.029, 0.7352, 0.5343], ["O", 0.7668, 0.7763, 0.5105], ["O", 0.718, 0.1658, 0.9022], ["Nd", 0.958, 0.4218, 0.2448], ["Ti", 0.3417, 0.5359, 0.5927], ["O", 0.224, 0.6201, 0.2283], ["Nd", 0.6857, 0.9835, 0.0637], ["Nd", 0.0295, 0.9259, 0.5837], ["O", 0.7208, 0.9323, 0.2588], ["O", 0.5839, 0.8243, 0.4], ["Nd", 0.3998, 0.293, 0.0503], ["O", 0.603, 0.0919, 0.734], ["O", 0.0412, 0.2252, 0.2037], ["O", 0.6405, 0.6059, 0.726], ["Nd", 0.7405, 0.4332, 0.6566], ["Ti", 0.9836, 0.1994, 0.7123], ["O", 0.9463, 0.5355, 0.4259], ["Nd", 0.297, 0.7865, 0.7981], ["Ti", 0.5389, 0.5916, 0.1189], ["O", 0.2077, 0.9309, 0.6991], ["O", 0.1739, 0.7622, 0.9671], ["Nd", 0.5171, 0.5149, 0.8558], ["O", 0.241, 0.6013, 0.4942], ["Ti", 0.1947, 0.3965, 0.8132], ["Nd", 0.9952, 0.8682, 0.9244], ["Ti", 0.8306, 0.6405, 0.4034], ["O", 0.0007, 0.5596, 0.0999], ["Nd", 0.25, 0.9267, 0.0938], ["O", 0.41, 0.8349, 0.6232], ["O", 0.142, 0.2589, 0.733], ["O", 0.7683, 0.5625, 0.2782], ["O", 0.8621, 0.872, 0.0753], ["Nd", 0.7996, 0.7383, 0.7438], ["Nd", 0.6288, 0.418, 0.3696], ["Nd", 0.3332, 0.4908, 0.3165], ["Ti", 0.5306, 0.7989, 0.2558], ["O", 0.4337, 0.0125, 0.4613], ["Nd", 0.0531, 0.5614, 0.5989], ["O", 0.2073, 0.9011, 0.4701], ["O", 0.7079, 0.5546, 0.4964], ["Ti", 0.568, 0.2259, 0.8393], ["Nd", 0.4331, 0.0982, 0.2855], ["Nd", 0.819, 0.6825, 0.1161], ["Nd", 0.9398, 0.4913, 0.9057], ["O", 0.1056, 0.3619, 0.9386], ["O", 0.5653, 0.3332, 0.7262], ["O", 0.4257, 0.1823, 0.877], ["O", 0.0749, 0.0157, 0.0411], ["O", 0.0186, 0.1863, 0.5535], ["O", 0.6978, 0.2954, 0.5207], ["O", 0.8795, 0.361, 0.0528], ["O", 0.5616, 0.1473, 0.1285], ["O", 0.2581, 0.3798, 0.1607], ["O", 0.8464, 0.1036, 0.6664], ["Nd", 0.1242, 0.7391, 0.3572], ["Nd", 0.1974, 0.5733, 0.0449], ["O", 0.3316, 0.9376, 0.9083], ["O", 0.3934, 0.6141, 0.7156], ["Ti", 0.1898, 0.2467, 0.2403], ["O", 0.0182, 0.0894, 0.8187], ["O", 0.2865, 0.1506, 0.1357], ["O", 0.7899, 0.3122, 0.2943], ["O", 0.4227, 0.6062, 0.0184], ["Ti", 0.7342, 0.9121, 0.4128], ["O", 0.1249, 0.5365, 0.7982], ["O", 0.5164, 0.4432, 0.1864], ["O", 0.473, 0.6546, 0.2698], ["O", 0.8777, 0.6851, 0.9185], ["O", 0.327, 0.1109, 0.6257], ["O", 0.5741, 0.3392, 0.9518], ["O", 0.4317, 0.9055, 0.2039], ["O", 0.4627, 0.5167, 0.497], ["O", 0.2618, 0.4136, 0.6408], ["O", 0.3269, 0.4187, 0.8915], ["O", 0.6779, 0.0458, 0.4704], ["Nd", 0.7067, 0.286, 0.1029], ["Nd", 0.5305, 0.1668, 0.5583], ["O", 0.4721, 0.272, 0.3944], ["O", 0.8873, 0.5595, 0.706], ["O", 0.2386, 0.1501, 0.3528], ["O", 0.9039, 0.3204, 0.7648], ["Nd", 0.2085, 0.2462, 0.5239], ["O", 0.6166, 0.752, 0.1318], ["Nd", 0.9475, 0.9738, 0.2196], ["Nd", 0.2529, 0.0904, 0.8109], ["Ti", 0.7471, 0.0648, 0.7828], ["Nd", 0.5615, 0.6979, 0.5531], ["O", 0.6551, 0.5554, 0.0234], ["O", 0.9012, 0.745, 0.3072], ["O", 0.1618, 0.3638, 0.3608], ["O", 0.8271, 0.1124, 0.1076], ["Nd", 0.8355, 0.1735, 0.4515], ["O", 0.1159, 0.8769, 0.2277], ["O", 0.8889, 0.9771, 0.4214], ["Ti", 0.3259, 0.9498, 0.5576], ["Nd", 0.9868, 0.1932, 0.004], ["O", 0.7602, 0.9291, 0.8524]]}, "structure_after_r2scan": {"lattice_angstrom": [[10.784, 0.242, 0.299], [0.242, 11.203, 0.323], [0.299, 0.323, 11.977]], "sites_fractional": [["O", 0.0024, 0.8116, 0.712], ["O", 0.9897, 0.7294, 0.4833], ["O", 0.722, 0.8504, 0.5696], ["O", 0.6805, 0.1144, 0.8787], ["Nd", 0.992, 0.4019, 0.2036], ["Ti", 0.3647, 0.5063, 0.5957], ["O", 0.272, 0.6548, 0.2152], ["Nd", 0.6233, 0.9888, 0.0475], ["Nd", 0.9943, 0.9384, 0.5548], ["O", 0.7174, 0.8877, 0.2813], ["O", 0.5375, 0.8623, 0.4159], ["Nd", 0.3553, 0.2658, 0.056], ["O", 0.5512, 0.1063, 0.7089], ["O", 0.9969, 0.1653, 0.2003], ["O", 0.6542, 0.6022, 0.7177], ["Nd", 0.777, 0.4373, 0.6351], ["Ti", 0.96, 0.2016, 0.7191], ["O", 0.048, 0.5363, 0.352], ["Nd", 0.4212, 0.8227, 0.8454], ["Ti", 0.5562, 0.6076, 0.1109], ["O", 0.2507, 0.9057, 0.7684], ["O", 0.223, 0.7845, 0.9716], ["Nd", 0.5355, 0.5071, 0.8628], ["O", 0.2477, 0.5632, 0.4978], ["Ti", 0.2356, 0.3714, 0.8192], ["Nd", 0.0429, 0.8621, 0.8935], ["Ti", 0.9102, 0.6302, 0.3709], ["O", 0.0248, 0.5529, 0.0634], ["Nd", 0.2742, 0.9201, 0.103], ["O", 0.4433, 0.8576, 0.6488], ["O", 0.1214, 0.2623, 0.7252], ["O", 0.8252, 0.561, 0.2545], ["O", 0.8974, 0.8884, 0.0414], ["Nd", 0.8051, 0.7352, 0.7423], ["Nd", 0.6557, 0.4737, 0.3554], ["Nd", 0.2965, 0.455, 0.3135], ["Ti", 0.5699, 0.8088, 0.2666], ["O", 0.3586, 0.0771, 0.5246], ["Nd", 0.1005, 0.6473, 0.636], ["O", 0.2103, 0.8398, 0.5258], ["O", 0.7718, 0.5831, 0.4745], ["Ti", 0.5469, 0.226, 0.8306], ["Nd", 0.4503, 0.0916, 0.3227], ["Nd", 0.8516, 0.6913, 0.0925], ["Nd", 0.9589, 0.4781, 0.8925], ["O", 0.141, 0.3012, 0.933], ["O", 0.5855, 0.3465, 0.7304], ["O", 0.3742, 0.2261, 0.8513], ["O", 0.1368, 0.0326, 0.9995], ["O", 0.9495, 0.2704, 0.5706], ["O", 0.695, 0.3258, 0.5011], ["O", 0.8848, 0.3493, 0.0407], ["O", 0.5272, 0.163, 0.1469], ["O", 0.2351, 0.4034, 0.1486], ["O", 0.8331, 0.066, 0.6659], ["Nd", 0.1566, 0.7524, 0.3492], ["Nd", 0.2343, 0.5865, 0.0412], ["O", 0.4245, 0.9788, 0.96], ["O", 0.3923, 0.6101, 0.7005], ["Ti", 0.1301, 0.1331, 0.2828], ["O", 0.9931, 0.0752, 0.8273], ["O", 0.2821, 0.1246, 0.2037], ["O", 0.7879, 0.3228, 0.279], ["O", 0.4542, 0.6471, 0.9941], ["Ti", 0.6951, 0.9392, 0.4385], ["O", 0.1489, 0.511, 0.7914], ["O", 0.5166, 0.4569, 0.186], ["O", 0.5412, 0.6514, 0.2868], ["O", 0.9024, 0.6863, 0.903], ["O", 0.1458, 0.0516, 0.6366], ["O", 0.558, 0.3172, 0.9544], ["O", 0.4613, 0.9191, 0.2044], ["O", 0.5069, 0.5051, 0.512], ["O", 0.329, 0.3544, 0.6491], ["O", 0.3379, 0.4452, 0.916], ["O", 0.6323, 0.0949, 0.4384], ["Nd", 0.6857, 0.3047, 0.1136], ["Nd", 0.5114, 0.2434, 0.558], ["O", 0.4029, 0.2875, 0.396], ["O", 0.9207, 0.5586, 0.6995], ["O", 0.0821, 0.0886, 0.4274], ["O", 0.8688, 0.3094, 0.7951], ["Nd", 0.181, 0.2279, 0.5289], ["O", 0.6343, 0.7659, 0.1126], ["Nd", 0.914, 0.9593, 0.2162], ["Nd", 0.217, 0.0946, 0.826], ["Ti", 0.6919, 0.0264, 0.7525], ["Nd", 0.5563, 0.7096, 0.5647], ["O", 0.6795, 0.5414, 0.0245], ["O", 0.9576, 0.7537, 0.2624], ["O", 0.1341, 0.2926, 0.337], ["O", 0.7785, 0.1059, 0.1041], ["Nd", 0.8413, 0.1975, 0.4257], ["O", 0.1295, 0.9429, 0.2573], ["O", 0.8577, 0.9902, 0.4101], ["Ti", 0.2946, 0.941, 0.606], ["Nd", 0.953, 0.1613, 0.9982], ["O", 0.6604, 0.8809, 0.8232]]}, "run_times": ["r²SCAN and HSE06 on the channel's crystal in our DFT code (4 atoms): 11 s on 16 vCPUs (Intel Xeon).", "melt, quench and vibrations of the glass with PET-MAD, 6 runs (98 atoms): 2,067 to 2,386 s each on 4 vCPUs (AMD EPYC).", "r²SCAN relaxation of the glass in our DFT code, 6 runs (98 atoms): 191 to 723 s each on 16 vCPUs (AMD EPYC, Intel Xeon).", "levels of the glass in our DFT code, once with HSE06 and twice with dielectric-dependent PBE0, 6 runs (98 atoms): 285 to 993 s each on 16 vCPUs (AMD EPYC, Intel Xeon).", "melt and quench of the insulator on the channel with PET-MAD, 10 runs (283 atoms): 814 to 1,801 s each on 16 vCPUs (AMD EPYC, Intel Xeon).", "r²SCAN relaxation of the stack in our DFT code, 10 runs (373 atoms): 473 to 1,385 s each on 16 vCPUs (AMD EPYC, Intel Xeon)."]}